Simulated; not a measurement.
{"formula": "Ba2Zn2P3", "space_group": "C2/m", "property": "band gap", "method": {"name": "HSE06, without phonons or spin–orbit coupling, but for the values that name the coupling", "program": "dft"}, "notes": ["HSE06's band edges were sought on its k-mesh, at points where the ground state's bands lie at or near their edges, and where its own levels pointed to a narrower gap. So a place that symmetry doesn't fix is usually taken from those bands, and is only rough.", "The change that spin–orbit coupling makes to the gap is from HSE06 made self-consistent with it.", "Coordinates of k are in the reciprocal axes of the conventional cell."], "values": {"band_gap_eV": 0.6, "gap_type": "indirect", "valence_top_at": "near k = (0.5, 0, 0.2)", "conduction_bottom_at": "near k = (0.78, 0, −0.1)", "least_direct_gap_eV": 0.63, "least_direct_gap_at": "zone-boundary point k = (1, 0, 0)", "band_gap_with_spin_orbit_eV": 0.6, "least_direct_gap_with_spin_orbit_eV": 0.63}, "structure": {"cell": {"a": 16.617, "b": 4.233, "c": 11.965, "beta": 126.43}, "sites": [["Ba", "4i", 0.1103, 0, 0.4504], ["Ba", "4i", 0.2297, 0, 0.8331], ["Zn", "4i", 0.0845, 0, 0.1393], ["Zn", "4i", 0.464, 0, 0.1814], ["P", "4i", 0.1006, 0, 0.949], ["P", "4i", 0.361, 0, 0.7257], ["P", "4i", 0.4372, 0, 0.3856]], "relaxed_in": "r²SCAN+rVV10", "starting_structure": "a calculated one, made by putting other elements into a structure from the Materials Project or the Crystallography Open Database and relaxing it with the learned potential PET-OMat"}, "ground_state": {"method": "r²SCAN+rVV10", "program": "dft", "energy_above_hull_meV_per_atom": 29, "band_gap_eV": 0.22, "magnetic_order": "none"}, "notes_on_the_results": {"notes": ["At their nearest, the two edges' k-points lie 0.16 Å⁻¹ apart."], "on_the_method": {"known_error": "In our tests on 27 semiconductors to which it gave under 1 eV, HSE06 missed the measured gap by 0.2 eV on average."}}, "run_times": {"this_property": ["HSE06 single point with band energies, 7 runs (14 atoms): from 25 s (24 k-points, bands at 10 k-points) to 50 s (54 k-points, bands at 10 k-points) on 16 vCPUs (AMD EPYC), summing to 4.7 min.", "r²SCAN+SOC single point with band energies (14 atoms, 40 k-points, with a search for the band edges over many further k-points): 22 s on 16 vCPUs (AMD EPYC).", "HSE06+SOC single point with band energies, 2 runs (14 atoms, 24 k-points): 1.7 min (bands at 3 k-points) and 1.9 min (bands at 5 k-points) on 32 vCPUs (AMD EPYC).", "r²SCAN single point (14 atoms, 36 k-points): 12 s on 4 vCPUs (AMD EPYC).", "r²SCAN single point (14 atoms, 120 k-points): 8 s on 16 vCPUs (AMD EPYC).", "r²SCAN single point with band energies, 3 runs (14 atoms, 81 k-points): from 10 s (bands at 22 k-points) to 19 s (bands at 138 k-points) on 16 vCPUs (AMD EPYC), summing to 42 s.", "Together these used 3.5 vCPU-hours."]}}